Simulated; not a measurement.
{"material": "amorphous SiO₂/largely crystalline HfO₂ with an oxide layer of 75% Pa and 25% Ga", "family": "dipole layers between amorphous silica and largely crystalline hafnia", "design": {"dopant": "Pa", "codopant": "Ga", "share": 25}, "added_cations_1e14_per_cm2": {"Ga": 1.81, "Pa": 5.44}, "method": "Learned potentials made this structure. NEP89 quenched the two films, and PET-MAD relaxed them, and then, with every mass set to 25 u, melted the middle of the stack at 5000 K, held it at 3200 K for 4.5 ps, cooled it to 1400 K in 9 ps and then to 100 K, and relaxed it. r²SCAN at 500 eV (PAW, Γ point, dipole correction) then relaxed it for up to 12 steps, towards 0.12 eV/Å. Atoms tagged 0 stayed where the potentials put them, and those tagged 2 moved as one body. The undoped stacks' and crystalline oxides' values were calculated beforehand in the DFT code, with the same PAW files. A threshold shift is the vacuum step of a blank, which is the same stack with a layer of HfO₂, less this stack's.", "check_against_measurements": "This method missed its check: for six elements, differences between mean shifts were 0.32 V off, where 0.25 was allowed and predicting no change gives 0.44. That supports a large change's direction, and not its size. The other quantities are unchecked. No measured shift was compared for Ga. No measured shift was compared for Pa.", "limits": "There is no silicon channel, gate metal or fixed charge, and the layer was put at the interface by hand. The potentials have no explicit long-range electrostatics. PET-MAD's energies favour large dipoles more than r²SCAN's do, so it probably exaggerates differences between layers. The slab's free faces can set its gap. The melt's height is fixed by an assumed volume for each oxide, which the added thickness mostly repeats.", "note": "This is one small glass. Its step scatters from glass to glass by 0.6 to 1.2 V, depending on the layer, so only the mean of many is a prediction. A state's shares are as the DFT code divides it among the atoms, and another division would give other shares.", "zero_of_the_shifts": "The blank only adds HfO₂ to HfO₂, which should shift nothing, yet its vacuum step lies 0.26 ± 0.05 V from that of the stack with no layer, for an unknown cause. So the zero of these shifts is unsure by about that much, and those from the blank were mostly more negative than the measured ones. This layer's mean shift is negative from the blank and positive from the stack with no layer, so the calculation doesn't show which way it moves a threshold.", "threshold_shift_of_all_cells_V": {"mean": -0.136, "standard_error": 0.065, "cells": 128, "mean_from_the_stack_with_no_layer": 0.129}, "r2SCAN": {"vacuum_step_hafnia_less_silica_eV": -1.429, "slab_gap_eV": 2.784, "highest_filled_state_shares": {"O": 0.95, "Si": 0.0, "Hf": 0.05, "Ga": 0.0, "Pa": 0.0}, "lowest_empty_state_shares": {"O": 0.11, "Si": 0.0, "Hf": 0.02, "Ga": 0.0, "Pa": 0.87}, "threshold_shift_V": 0.064, "largest_force_left_eV_per_angstrom": 0.107, "dopants": {"Ga": {"effective_coordination_number": 3.91, "oxygen_bond_angstrom": 1.86, "share_of_its_oxygens_on_Si": 0.38, "share_of_its_oxygens_on_Hf": 0.38}, "Pa": {"effective_coordination_number": 5.01, "oxygen_bond_angstrom": 2.172, "share_of_its_oxygens_on_Si": 0.31, "share_of_its_oxygens_on_Hf": 0.62}}, "Si_O_Si_bridges": 41, "oxygens_on_one_Si": 14, "O_O_bonds": 0}, "structure_from_the_learned_potentials": {"cell_angstrom": [10.5, 10.5, 30.0], "elements": "O O O O O Si Si O Si Si Si Si O O O O O O Si O O O Si O Si Si O Si Si O O O O O O Si O O O O Si O O O O Si Si Si O O O Si Si Si O O O O O O O Si O O O Si O O Si Si O O Hf O O O Hf Hf O O O O Hf O O Hf O O Hf O Hf O O O Hf O O O O O Hf Hf O O O O O O O Hf O O O O O O O Hf Hf Hf Hf O O O O O Hf O O Hf Hf O O Hf Hf O O Hf Hf O Hf Hf O O O O Ga O O O Pa O O O Pa O O O O Ga Pa O O Pa O Pa O Pa O O", "tags": "00011101110100101100001110110011101000110001010010101100001001111000111112211211212111211122221112222112222221121112112221112222221211211211122111111111111111111111111111", "positions_angstrom": [[0.65, 7.372, 8.888], [7.923, 1.244, 9.117], [8.606, 9.774, 6.104], [0.268, 1.74, 16.31], [2.029, 5.71, 13.828], [7.964, 6.596, 10.211], [7.054, 9.508, 6.547], [6.777, 6.26, 11.254], [8.226, 2.789, 9.432], [5.457, 5.366, 11.602], [3.577, 5.791, 7.479], [4.86, 7.88, 12.9], [9.646, 9.429, 8.412], [1.666, 3.479, 5.552], [8.638, 8.042, 10.253], [0.365, 2.667, 7.65], [3.385, 0.458, 11.164], [2.587, 4.726, 11.483], [6.63, 6.561, 7.282], [2.725, 1.775, 7.174], [2.504, 6.864, 6.88], [7.392, 6.573, 8.727], [2.236, 1.352, 10.435], [9.571, 10.193, 12.981], [7.072, 3.246, 11.987], [6.426, 0.661, 8.854], [5.729, 0.437, 10.264], [9.509, 4.301, 11.367], [10.016, 9.482, 6.844], [9.395, 3.806, 5.779], [9.566, 3.037, 10.328], [9.208, 5.58, 10.443], [3.72, 8.383, 13.95], [0.58, 0.2, 6.661], [7.378, 1.732, 12.33], [1.262, 1.297, 7.663], [8.175, 3.65, 8.092], [7.003, 2.709, 5.853], [7.009, 3.343, 10.359], [4.81, 4.751, 10.263], [0.353, 3.848, 6.504], [1.536, 0.612, 9.092], [5.041, 6.431, 7.571], [4.86, 8.744, 11.53], [3.737, 4.37, 6.733], [1.772, 4.487, 12.827], [5.783, 1.675, 6.162], [3.136, 2.977, 6.168], [8.337, 4.129, 12.461], [4.432, 2.27, 5.435], [10.309, 6.906, 21.028], [7.929, 3.869, 6.506], [3.252, 4.362, 10.072], [10.152, 8.673, 12.658], [6.676, 9.743, 8.12], [6.801, 7.912, 6.377], [5.627, 1.62, 7.797], [6.175, 0.134, 5.72], [4.519, 6.357, 12.451], [0.434, 5.36, 7.12], [0.163, 8.031, 6.427], [10.111, 8.434, 9.65], [0.28, 8.79, 11.106], [5.784, 4.058, 12.526], [2.807, 9.113, 17.151], [0.928, 6.899, 7.333], [2.892, 5.455, 8.91], [7.207, 5.324, 6.395], [4.87, 10.383, 11.515], [6.284, 4.028, 15.609], [2.875, 2.785, 9.859], [9.315, 6.974, 16.086], [8.698, 0.55, 20.378], [1.532, 0.341, 22.552], [10.276, 8.446, 24.562], [7.157, 4.795, 19.81], [5.393, 1.484, 16.615], [3.28, 1.758, 23.035], [4.774, 4.595, 15.378], [10.372, 1.58, 20.994], [6.781, 0.388, 24.507], [7.269, 5.177, 15.074], [10.278, 7.006, 23.038], [9.955, 4.935, 19.482], [8.446, 1.839, 18.831], [8.534, 6.225, 20.338], [5.028, 8.121, 22.748], [8.834, 3.906, 17.079], [1.364, 0.228, 20.43], [1.862, 1.134, 18.698], [5.029, 9.594, 24.137], [8.54, 5.592, 22.553], [3.279, 0.388, 24.508], [8.526, 8.118, 22.751], [1.738, 0.416, 16.747], [10.445, 9.648, 17.021], [1.972, 3.759, 20.202], [6.775, 8.447, 24.565], [5.028, 2.872, 22.745], [6.78, 5.637, 24.507], [5.029, 4.343, 24.136], [1.262, 5.567, 20.364], [4.907, 9.199, 18.534], [10.282, 5.637, 24.512], [3.279, 5.639, 24.51], [3.28, 8.448, 24.563], [8.54, 0.341, 22.553], [1.531, 5.591, 22.553], [10.281, 0.386, 24.51], [9.836, 5.495, 17.488], [4.871, 3.768, 19.922], [8.529, 2.869, 22.75], [3.233, 6.582, 20.78], [10.178, 9.807, 19.833], [8.745, 7.148, 18.574], [1.528, 8.119, 22.752], [1.429, 6.642, 18.665], [7.927, 7.059, 14.588], [3.277, 7.008, 23.037], [6.776, 7.008, 23.038], [1.529, 9.593, 24.138], [6.804, 1.683, 20.879], [3.176, 4.153, 17.8], [6.221, 3.418, 17.191], [5.034, 0.345, 22.552], [10.281, 3.196, 24.559], [8.529, 9.592, 24.137], [6.777, 3.198, 24.561], [1.532, 2.869, 22.748], [1.531, 4.342, 24.137], [6.729, 2.974, 19.22], [3.281, 3.197, 24.562], [7.174, 9.757, 19.846], [5.147, 5.739, 20.271], [6.778, 1.759, 23.036], [6.671, 6.987, 20.928], [3.066, 6.824, 15.93], [8.532, 4.343, 24.137], [2.999, 7.833, 18.884], [3.435, 1.721, 16.575], [3.218, 2.704, 19.205], [10.28, 1.756, 23.036], [5.03, 5.594, 22.551], [4.59, 6.648, 18.575], [9.052, 7.499, 12.992], [3.362, 1.358, 20.853], [2.165, 7.458, 14.343], [9.063, 1.878, 14.356], [0.828, 4.879, 16.348], [6.721, 7.742, 16.571], [7.435, 0.537, 14.064], [5.524, 0.156, 12.975], [6.236, 2.489, 14.95], [5.43, 10.199, 15.721], [4.74, 8.28, 16.204], [8.213, 9.153, 15.062], [1.148, 1.558, 11.618], [2.041, 3.225, 13.828], [2.867, 9.292, 20.255], [9.069, 2.091, 16.97], [0.507, 1.385, 13.686], [7.72, 0.808, 16.533], [0.86, 8.454, 13.701], [5.176, 10.266, 20.215], [6.139, 7.839, 13.906], [2.743, 4.486, 15.873], [5.237, 1.475, 18.677], [8.643, 8.897, 17.186], [0.259, 4.354, 12.338], [1.857, 0.323, 14.709]]}, "structure_after_r2SCAN": {"cell_angstrom": [10.5, 10.5, 30.0], "elements": "O O O O O Si Si O Si Si Si Si O O O O O O Si O O O Si O Si Si O Si Si O O O O O O Si O O O O Si O O O O Si Si Si O O O Si Si Si O O O O O O O Si O O O Si O O Si Si O O Hf O O O Hf Hf O O O O Hf O O Hf O O Hf O Hf O O O Hf O O O O O Hf Hf O O O O O O O Hf O O O O O O O Hf Hf Hf Hf O O O O O Hf O O Hf Hf O O Hf Hf O O Hf Hf O Hf Hf O O O O Ga O O O Pa O O O Pa O O O O Ga Pa O O Pa O Pa O Pa O O", "tags": "00011101110100101100001110110011101000110001010010101100001001111000111112211211212111211122221112222112222221121112112221112222221211211211122111111111111111111111111111", "positions_angstrom": [[0.65, 7.372, 8.888], [7.923, 1.244, 9.117], [8.606, 9.774, 6.104], [0.375, 2.06, 16.174], [1.908, 5.916, 13.77], [7.971, 6.63, 10.202], [7.054, 9.508, 6.547], [6.79, 6.314, 11.265], [8.205, 2.791, 9.423], [5.457, 5.449, 11.624], [3.577, 5.791, 7.479], [4.897, 7.993, 12.877], [9.646, 9.429, 8.412], [1.666, 3.479, 5.552], [8.65, 8.07, 10.252], [0.365, 2.667, 7.65], [3.361, 0.469, 11.134], [2.522, 4.856, 11.446], [6.63, 6.561, 7.282], [2.725, 1.775, 7.174], [2.504, 6.864, 6.88], [7.392, 6.573, 8.727], [2.229, 1.386, 10.418], [9.599, 10.37, 12.941], [7.035, 3.297, 11.936], [6.426, 0.661, 8.854], [5.714, 0.497, 10.256], [9.486, 4.33, 11.337], [10.016, 9.482, 6.844], [9.395, 3.806, 5.779], [9.541, 3.055, 10.321], [9.225, 5.621, 10.428], [3.78, 8.58, 13.901], [0.58, 0.2, 6.661], [7.348, 1.785, 12.291], [1.262, 1.297, 7.663], [8.175, 3.65, 8.092], [7.003, 2.709, 5.853], [6.973, 3.371, 10.315], [4.791, 4.817, 10.306], [0.353, 3.848, 6.504], [1.536, 0.612, 9.092], [5.041, 6.431, 7.571], [4.893, 8.801, 11.476], [3.737, 4.37, 6.733], [1.721, 4.652, 12.797], [5.783, 1.675, 6.162], [3.136, 2.977, 6.168], [8.299, 4.18, 12.409], [4.432, 2.27, 5.435], [10.357, 7.527, 20.924], [7.929, 3.869, 6.506], [3.245, 4.402, 10.088], [10.194, 8.851, 12.62], [6.676, 9.743, 8.12], [6.801, 7.912, 6.377], [5.627, 1.62, 7.797], [6.175, 0.134, 5.72], [4.541, 6.451, 12.49], [0.434, 5.36, 7.12], [0.163, 8.031, 6.427], [10.122, 8.451, 9.64], [0.296, 8.896, 11.064], [5.768, 4.111, 12.518], [3.015, 9.443, 17.019], [0.928, 6.899, 7.333], [2.892, 5.455, 8.91], [7.207, 5.324, 6.395], [4.852, 10.438, 11.493], [6.34, 4.194, 15.432], [2.888, 2.823, 9.884], [9.408, 7.24, 16.008], [8.75, 1.122, 20.308], [1.608, 0.994, 22.459], [10.352, 9.1, 24.469], [7.228, 5.374, 19.58], [5.411, 1.713, 16.59], [3.355, 2.411, 22.943], [4.84, 4.743, 15.137], [10.43, 2.186, 20.89], [6.856, 1.041, 24.414], [7.355, 5.322, 14.917], [10.353, 7.66, 22.946], [10.041, 5.452, 19.459], [8.471, 2.332, 18.71], [8.608, 6.758, 20.259], [5.104, 8.774, 22.656], [8.969, 4.231, 16.945], [1.418, 0.85, 20.331], [2.006, 1.649, 18.562], [5.104, 10.247, 24.044], [8.615, 6.246, 22.46], [3.354, 1.042, 24.416], [8.601, 8.772, 22.658], [1.835, 0.737, 16.644], [10.685, 9.912, 16.884], [2.07, 4.41, 20.043], [6.85, 9.1, 24.472], [5.104, 3.525, 22.652], [6.856, 6.29, 24.415], [5.105, 4.997, 24.043], [1.319, 6.186, 20.305], [5.029, 9.754, 18.538], [10.357, 6.291, 24.419], [3.355, 6.292, 24.417], [3.355, 9.102, 24.47], [8.616, 0.994, 22.46], [1.607, 6.244, 22.46], [10.357, 1.04, 24.417], [9.915, 5.817, 17.426], [4.966, 4.351, 19.859], [8.605, 3.523, 22.657], [3.365, 7.207, 20.686], [10.244, 10.435, 19.683], [8.85, 7.637, 18.479], [1.604, 8.772, 22.659], [1.536, 7.256, 18.643], [7.971, 7.224, 14.539], [3.353, 7.662, 22.945], [6.852, 7.661, 22.946], [1.605, 10.247, 24.045], [6.886, 2.33, 20.784], [3.518, 4.435, 17.584], [6.321, 3.69, 17.034], [5.109, 0.998, 22.459], [10.356, 3.85, 24.467], [8.605, 10.246, 24.045], [6.853, 3.851, 24.468], [1.607, 3.523, 22.655], [1.607, 4.996, 24.044], [6.781, 3.519, 19.089], [3.357, 3.85, 24.469], [7.182, 10.304, 20.096], [5.251, 6.312, 20.158], [6.854, 2.413, 22.944], [6.757, 7.53, 20.827], [3.161, 7.008, 15.802], [8.608, 4.996, 24.044], [3.097, 8.41, 18.892], [3.537, 1.982, 16.316], [3.312, 3.272, 19.174], [10.356, 2.409, 22.943], [5.106, 6.247, 22.458], [4.672, 7.212, 18.41], [9.101, 7.671, 12.96], [3.408, 1.971, 20.802], [2.225, 7.663, 14.277], [9.045, 2.018, 14.294], [1.04, 5.182, 16.56], [6.8, 7.915, 16.455], [7.426, 0.634, 14.015], [5.506, 0.256, 12.94], [6.342, 2.596, 14.897], [5.637, 10.416, 15.725], [4.863, 8.472, 16.2], [8.283, 9.331, 14.963], [1.162, 1.654, 11.606], [2.056, 3.428, 13.819], [2.949, 9.917, 20.214], [9.171, 2.408, 16.87], [0.485, 1.609, 13.65], [8.011, 0.927, 16.536], [0.92, 8.656, 13.64], [5.204, 10.866, 20.213], [6.193, 7.993, 13.855], [2.838, 4.722, 15.736], [5.249, 1.995, 18.639], [8.817, 9.24, 17.03], [0.216, 4.346, 12.349], [1.867, 0.558, 14.627]]}, "run_times": ["melt and quench of 2 cells with the learned potential PET-MAD, 64 runs (170 atoms): 2,707 to 6,638 s each on 4 vCPUs (AMD EPYC, Intel Xeon).", "r²SCAN relaxation, 128 runs (170 atoms): 291 to 1,567 s each on 16 vCPUs (AMD EPYC, Intel Xeon).", "HSE06 single point, 4 runs (170 atoms): 476 to 1,054 s each on 16 vCPUs (AMD EPYC, Intel Xeon)."]}